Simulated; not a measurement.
{"formula": "Ta2Mo3", "space_group": "P4/mmm", "property": "plasma frequency and Fermi velocity", "method": {"name": "r²SCAN", "program": "The DFT code and BoltzTraP2 26.3.1", "known_error": "In our tests on 28 metals, its plasma frequencies missed the measured ones by 13% in the median and were mostly too high, most of all in the magnets Fe and FeSn, at 1.7 and 2.6 times the measured."}, "notes": ["BoltzTraP2 interpolated the bands from 1995 irreducible k-points. The sums over the Fermi surface are at 300 K, without spin–orbit coupling. The plasma frequency is Drude's, unscreened. All electrons are taken to have one mean free path λ, which isn't calculated. Correlations that make electrons heavier are left out."], "caution": "The crystal's structure or ground state is in some doubt; see the notes after the results.", "values": {"plasma_frequency_eV": 7.21, "rms_fermi_velocity_1e5_m_per_s": 8.33, "resistivity_times_mean_free_path_1e-16_ohm_m2": 8.38, "lowest_plasma_frequency_eV": 6.74, "highest_plasma_frequency_eV": 7.43, "resistivity_times_mean_free_path_along_best_axis_1e-16_ohm_m2": 7.85, "resistivity_times_mean_free_path_along_worst_axis_1e-16_ohm_m2": 9.7}, "structure": {"cell": {"a": 3.202, "c": 16.038}, "sites": [["Ta", "2g", 0, 0, 0.1986], ["Ta", "2g", 0, 0, 0.3993], ["Mo", "1a", 0, 0, 0], ["Mo", "1d", 0.5, 0.5, 0.5], ["Mo", "2h", 0.5, 0.5, 0.0963], ["Mo", "2h", 0.5, 0.5, 0.2981]], "relaxed_in": "r²SCAN", "starting_structure": "a calculated one from the Alexandria database"}, "ground_state": {"method": "r²SCAN", "program": "dft", "energy_above_hull_meV_per_atom": 21, "magnetic_order": "none"}, "notes_on_the_results": {"notes": ["The plasma frequency is 7.43 eV in the ab plane and 6.74 along c, with a root mean square of 7.21. On their own k-mesh, these sums have 0.47 states per eV and atom at the Fermi level.", "The resistivity times λ is 7.85 × 10⁻¹⁶ Ω m² in the ab plane and 9.70 along c, with a harmonic mean of 8.38.", "The remaining notes are on the crystal's structure and ground state.", "The crystal lies 21 meV per atom above another structure of this formula, one from Alexandria in space group I4/mmm."]}, "run_times": {"this_property": ["r²SCAN single point with band energies (10 atoms, 288 k-points, bands at 57 k-points): 15 s on 4 vCPUs (AMD EPYC).", "r²SCAN single point with band energies, 9 runs (10 atoms, 288 k-points): from 9 s (bands at 132 k-points) to 30 s (bands at 997 k-points) on 16 vCPUs (AMD EPYC), summing to 2.7 min.", "BoltzTraP2, band interpolation and Boltzmann transport, 5 runs (10 atoms): from 10 s (11 bands, 57 irreducible k-points) to 37 s (12 bands, 1,995 irreducible k-points) on 4 vCPUs (Intel Xeon), summing to 92 s.", "Together these used 50 vCPU-minutes."]}}